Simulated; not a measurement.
{"formula": "La2Si2O7", "space_group": "P-1", "property": "band gap", "method": {"name": "HSE06, without phonons or spin–orbit coupling, but for the values that name the coupling", "program": "dft"}, "notes": ["HSE06's band edges were sought on its k-mesh, at points where the ground state's bands lie at or near their edges, and where its own levels pointed to a narrower gap. So a place that symmetry doesn't fix is usually taken from those bands, and is only rough.", "Coordinates of k are in the reciprocal axes of the conventional cell.", "The remaining notes are on the crystal's structure and ground state.", "A crystal with this formula and space group has been made, but this one began from another, predicted structure, and needn't have the same arrangement of atoms."], "caution": "The crystal's structure or ground state is in some doubt; see the notes after the results.", "structure": {"cell": {"a": 6.857, "b": 6.949, "c": 12.534, "alpha": 86, "beta": 90.03, "gamma": 89.63}, "sites": [["La", "2i", 0.0531, 0.17, 0.1201], ["La", "2i", 0.12, 0.4157, 0.3621], ["La", "2i", 0.3499, 0.6763, 0.1004], ["La", "2i", 0.3573, 0.2457, 0.629], ["Si", "2i", 0.1457, 0.3457, 0.8832], ["Si", "2i", 0.155, 0.8738, 0.3921], ["Si", "2i", 0.3731, 0.7587, 0.5962], ["Si", "2i", 0.4888, 0.8227, 0.8215], ["O", "2i", 0.0019, 0.5027, 0.8196], ["O", "2i", 0.0076, 0.8287, 0.078], ["O", "2i", 0.0229, 0.2663, 0.5645], ["O", "2i", 0.0843, 0.07, 0.3274], ["O", "2i", 0.2293, 0.5818, 0.6187], ["O", "2i", 0.2447, 0.4045, 0.9941], ["O", "2i", 0.2933, 0.7328, 0.3235], ["O", "2i", 0.2916, 0.9172, 0.5001], ["O", "2i", 0.3092, 0.7836, 0.9027], ["O", "2i", 0.3229, 0.276, 0.81], ["O", "2i", 0.368, 0.0146, 0.136], ["O", "2i", 0.3742, 0.3606, 0.2052], ["O", "2i", 0.3962, 0.8954, 0.6986], ["O", "2i", 0.4216, 0.3234, 0.4436]], "relaxed_in": "r²SCAN", "starting_structure": "a calculated one from the Open Quantum Materials Database"}, "values": {"band_gap_eV": 6.54, "gap_type": "indirect", "valence_top_at": "near k = (−0.09, 0.33, 0.5)", "conduction_bottom_at": "Γ", "least_direct_gap_eV": 6.6, "least_direct_gap_at": "near k = (0.03, 0.15, 0.32)", "band_gap_with_spin_orbit_eV": 6.55}, "ground_state": {"method": "r²SCAN", "program": "dft", "energy_above_hull_meV_per_atom": 17, "band_gap_eV": 5.19, "magnetic_order": "none"}, "notes_on_the_results": {"notes": ["The gap with spin–orbit coupling is HSE06's, plus the 0.01 eV that the coupling adds to the gap in r²SCAN on this structure.", "The remaining notes are on the crystal's structure and ground state.", "The crystal lies 17 meV per atom above another structure of this formula, in space group P4_1."], "on_the_method": {"known_error": "In our tests on 19 crystals other than halides to which it gave over 6 eV, HSE06 missed the measured gap, mostly an edge of absorption, by 0.65 eV on average, and was usually too narrow."}}, "run_times": {"this_property": ["HSE06 single point with band energies (44 atoms, 8 k-points, bands at 7 k-points): 52 s on 16 vCPUs (AMD EPYC).", "r²SCAN+SOC single point with band energies (44 atoms, 16 k-points, with a search for the band edges over many further k-points): 58 s on 16 vCPUs (AMD EPYC).", "Together these used 29 vCPU-minutes.", "Of these, the runs added for a study of the band edges with spin–orbit coupling (methods run: r²SCAN+SOC) used 15 vCPU-minutes.", "A calculation may also rest on runs that weren't added for it."]}}